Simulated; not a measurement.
{"formula": "NiIr3Sb8", "space_group": "P2/m", "property": "relaxed structure and formation energy", "method": {"name": "r²SCAN", "program": "dft", "known_error": "On compounds other than oxides and halides in our tests, it missed measured formation enthalpies by 0.06 eV per atom and volumes by 1.6% on average. Its competing phases and elements may have used any of our builds. Put on one zero, their energies agreed within 0.13 meV per atom in nine of ten, but about one magnetic run in fifty ended in another state."}, "notes": ["A learned potential took the relaxation's first steps, and DFT finished it. No distortion of lower symmetry was looked for, except any that an order of spins or orbitals brings, so the crystal may be unstable against one.", "The values with spin–orbit coupling rest on a further run, with no atom moved. All the others leave it out.", "The hull is built from a list of measured and predicted phases of these elements, in the same method. Most of those were relaxed by a learned potential and then loosely by DFT, which in a few left the potential's cell as it was.", "In our tests the cohesive energies of 22 transition metals missed by 0.4 eV per atom on average, and a compound carries its elements' errors in proportion.", "The states at the Fermi level are averaged over about 0.1 eV.", "A label such as Ir1 counts that element's sites, in the structure's order.", "The formation energy is relative to ferromagnetic fcc Ni, fcc Ir and rhombohedral Sb.", "Our list of phases has no other structure of this formula, so none was compared."], "values": {"formation_energy_eV_per_atom": -0.344, "energy_above_hull_meV_per_atom": 49, "cohesive_energy_eV_per_atom": 4.21, "band_gap_eV": 0.0, "states_at_fermi_level_per_eV_per_atom": 0.3, "unenhanced_sommerfeld_coefficient_mJ_per_K2_per_mol_of_atoms": 0.71, "density_g_per_cm3": 9.95, "volume_Å3_per_atom": 22.38, "magnetic_order": "none", "formation_energy_with_spin_orbit_eV_per_atom": -0.338, "band_gap_with_spin_orbit_eV": 0.0, "states_at_fermi_level_with_spin_orbit_per_eV_per_atom": 0.3, "dimensions_of_bonding": 3, "is_polar": false, "nearest_neighbours_Å": {"Ni–Sb": 2.56, "Ir–Sb": 2.62}, "neighbours": {"Ni": "6 Sb (2 at 2.56 and 4 at 2.60 Å) [octahedron, angles 86 to 94°]", "Ir1 and Ir2": "6 Sb at 2.62 to 2.66 Å [octahedron, angles 86 to 93°]", "Sb1": "1 Ni at 2.56 Å, 2 Ir at 2.66 Å and 1 Sb at 2.86 Å", "Sb2 and Sb4": "3 Ir at 2.63 to 2.65 Å and 1 Sb at 2.86 Å", "Sb3": "2 Ni at 2.60 Å, 1 Ir at 2.62 Å and 1 Sb at 2.88 Å"}, "shortest_distances_of_other_pairs_Å": {"Ni–Ni": 3.81, "Ir–Ir": 3.81}, "lowest_mixture_of_other_formulas": [{"formula": "IrSb2", "space_group": "P2_1/c", "share_of_atoms": 0.5, "formation_energy_eV_per_atom": -0.434, "structure_is_from": "the Materials Project"}, {"formula": "IrSb3", "space_group": "Im-3", "share_of_atoms": 0.333, "formation_energy_eV_per_atom": -0.403, "structure_is_from": "the Materials Project"}, {"formula": "NiSb", "space_group": "P6_3/mmc", "share_of_atoms": 0.167, "formation_energy_eV_per_atom": -0.255, "structure_is_from": "the Materials Project"}], "energy_above_that_mixture_meV_per_atom": 49}, "structure": {"cell": {"a": 5.412, "b": 3.806, "c": 13.036, "beta": 89.94}, "sites": [["Ni", "1a", 0, 0, 0], ["Ir", "1c", 0, 0, 0.5], ["Ir", "2n", 0.4985, 0.5, 0.7535], ["Sb", "2m", 0.2025, 0, 0.1776], ["Sb", "2m", 0.2057, 0, 0.6826], ["Sb", "2n", 0.2859, 0.5, 0.9345], ["Sb", "2n", 0.2963, 0.5, 0.4304]], "relaxed_in": "r²SCAN", "before_relaxation": {"source": "a calculated one, made by putting other elements into a structure from the Materials Project or the Crystallography Open Database and relaxing it with the learned potential PET-OMat", "space_group": "P2/m", "cell": {"a": 5.63, "b": 3.691, "c": 13.095, "beta": 90.01}, "sites": [["Ni", "1a", 0, 0, 0], ["Ir", "1c", 0, 0, 0.5], ["Ir", "2n", 0.4986, 0.5, 0.7536], ["Sb", "2m", 0.197, 0, 0.1772], ["Sb", "2m", 0.1997, 0, 0.6827], ["Sb", "2n", 0.2889, 0.5, 0.9346], ["Sb", "2n", 0.3021, 0.5, 0.4304]]}}, "notes_on_the_results": {"notes": ["No lower state came from starting with parallel spins."]}, "run_times": {"relaxation_and_ground_state": ["The learned potential PET-OMat, first guess at the structure, which DFT may not use (12 atoms): 9 s on 4 vCPUs (AMD EPYC).", "r²SCAN single point, 2 runs (12 atoms): 19 s (120 k-points, light settings) and 22 s (32 k-points, spin-polarised) on 4 vCPUs (AMD EPYC).", "r²SCAN single point, 3 runs (12 atoms): from 9 s (120 k-points, spin-polarised, light settings) to 11 s (320 k-points) on 16 vCPUs (AMD EPYC), summing to 31 s.", "r²SCAN relaxation (12 atoms, 140 k-points, 8 steps): 21 s on 16 vCPUs (AMD EPYC).", "r²SCAN single point with band energies (12 atoms, 168 k-points, bands at 240 k-points): 17 s on 16 vCPUs (AMD EPYC).", "r²SCAN single point with density of states (12 atoms, 72 k-points, 576-point k-mesh for the density of states): 15 s on 16 vCPUs (AMD EPYC).", "r²SCAN+SOC single point with density of states (12 atoms, 72 k-points, 576-point k-mesh for the density of states): 36 s on 16 vCPUs (AMD EPYC).", "Together these used 35 vCPU-minutes."]}}